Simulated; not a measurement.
{"material": "Si₀.₂₅Ge₀.₇₅/Si₀.₅Ge₀.₅ on Si₀.₂₅Ge₀.₇₅(001)", "family": "junctions of silicon, germanium and tin", "design": {"substrate": "Si0.25Ge0.75", "face": "001", "first": "Si0.25Ge0.75", "second": "Si0.5Ge0.5"}, "junction": "Si₀.₂₅Ge₀.₇₅/Si₀.₅Ge₀.₅ on Si₀.₂₅Ge₀.₇₅(001)", "substrate": "Si0.25Ge0.75", "face": "001", "method": "VASP. Each layer is strained to the substrate's lattice and relaxed in r²SCAN+rVV10. Its band edges are HSE06's, plus the shift that spin–orbit coupling gives the valence edge in r²SCAN. A superlattice of the two, relaxed in r²SCAN, lines them up. An alloy's conduction edge is the centre of its lowest unfolded valley. Its valence edge comes from the centre of its cell's three top levels, split again by the standard three-band formula, with its parents' calculated splitting under this strain and the cell's own strength of spin–orbit coupling.", "check_against_measurements": {"summary": "Against 19 measured junctions on (001), the barrier for holes missed by 0.10 eV on average, which passed narrowly. Most were measured by only one laboratory each, 17 have pure silicon as one side, and only three differ in tin, by up to 10%. The four barriers for electrons all join silicon to alloys with at most 35% germanium, so those in germanium-rich or tin alloys are unchecked, as are junctions of germanium with its tin alloys, the (110) face and the gaps.", "properties": {"barrier for holes": {"bar": "met", "least_change_taken_as_resolved": "0.2 eV"}, "barrier for electrons": {"bar": "missed, with only four measured junctions against the six needed, though those were 0.05 eV off on average", "least_change_taken_as_resolved": "0.2 eV"}}}, "limits": "The atoms are at rest and the interfaces abrupt. Each layer is taken as coherent and uniform, whether or not it could be grown so. This method's gaps are mostly too small, by up to about 0.3 eV in cubic III–V compounds, 0.5 in cubic II–VI ones and 0.9 in ZnO, so it can close a narrow gap that is really open. Against the centre of the top levels in cells of 256 atoms, in r²SCAN without spin–orbit coupling, an alloy's valence edge was mostly within 0.04 eV, but up to 0.12 too low in alloys of very unlike anions, whose highest, partly localised level lay up to 0.18 above it. The small cell also mixes the valleys, so the conduction edge can lie 0.3 eV above the cell's lowest level, and is then uncertain by about 0.1.", "definition": "A barrier is the step in energy that a carrier meets in passing from the first layer into the second, as the mean of the superlattice's two interfaces. For electrons it is the second layer's conduction edge less the first's, and for holes the first layer's valence edge less the second's.", "barriers_eV": {"HSE06": {"electrons": -0.258, "holes": 0.111}, "HSE06 with spin–orbit coupling": {"electrons": -0.258, "holes": 0.159}}, "alignment_as_calculated": "of type II, with electrons in the second layer and holes in the first, whose edges lie 0.67 eV apart, though its smaller barrier is near enough to zero for the method's error to change the type", "first_layer": {"material": "Si0.25Ge0.75", "cell": "one special quasirandom structure of 32 atoms", "unstrained_a_by_Vegards_law_A": 5.596, "mean_strain_in_plane_percent": 0.0, "strain_along_growth_axis_percent": -0.19, "mean_tensile_stress_in_plane_GPa": 0.2, "mean_bond_lengths_A": {"Ge–Ge": 2.441, "Si–Ge": 2.403, "Si–Si": 2.367}, "band_gap_eV": {"HSE06": 1.003, "HSE06 with spin–orbit coupling": 0.925}, "HSE06_valleys_above_conduction_edge_eV": {"Δ": [0.05, 0.04, 0.0], "X": [0.18, 0.15, 0.09], "L": [0.11, 0.12, 0.1, 0.13], "Γ": [0.69]}, "splitting_of_top_two_valence_bands_from_its_parents_under_this_strain_eV": 0.0, "small_cells_own_highest_level_above_the_valence_edge_eV": 0.003, "structure_before_relaxing": {"cell_A": [[7.914, 0.0, 0.0], [0.0, 7.914, 0.0], [0.0, 0.0, 11.192]], "symbols": ["Ge", "Ge", "Ge", "Ge", "Si", "Ge", "Ge", "Ge", "Ge", "Ge", "Ge", "Ge", "Si", "Si", "Ge", "Ge", "Ge", "Ge", "Ge", "Si", "Ge", "Ge", "Ge", "Ge", "Ge", "Ge", "Si", "Ge", "Si", "Ge", "Si", "Si"], "positions_A": [[0.0, 0.0, 0.7], [1.978, 0.0, 2.098], [1.978, 1.978, 3.498], [0.0, 1.978, 4.896], [0.0, 0.0, 6.296], [1.978, 0.0, 7.694], [1.978, 1.978, 9.094], [0.0, 1.978, 10.492], [0.0, 3.957, 0.7], [1.978, 3.957, 2.098], [1.978, 5.935, 3.498], [0.0, 5.935, 4.896], [0.0, 3.957, 6.296], [1.978, 3.957, 7.694], [1.978, 5.935, 9.094], [0.0, 5.935, 10.492], [3.957, 0.0, 0.7], [5.935, 0.0, 2.098], [5.935, 1.978, 3.498], [3.957, 1.978, 4.896], [3.957, 0.0, 6.296], [5.935, 0.0, 7.694], [5.935, 1.978, 9.094], [3.957, 1.978, 10.492], [3.957, 3.957, 0.7], [5.935, 3.957, 2.098], [5.935, 5.935, 3.498], [3.957, 5.935, 4.896], [3.957, 3.957, 6.296], [5.935, 3.957, 7.694], [5.935, 5.935, 9.094], [3.957, 5.935, 10.492]]}, "structure_after_relaxing": {"cell_A": [[7.914, 0.0, 0.0], [0.0, 7.914, 0.0], [0.0, 0.0, 11.171]], "symbols": ["Ge", "Ge", "Ge", "Ge", "Si", "Ge", "Ge", "Ge", "Ge", "Ge", "Ge", "Ge", "Si", "Si", "Ge", "Ge", "Ge", "Ge", "Ge", "Si", "Ge", "Ge", "Ge", "Ge", "Ge", "Ge", "Si", "Ge", "Si", "Ge", "Si", "Si"], "positions_A": [[-0.004, -0.005, 0.7], [1.989, -0.004, 2.1], [2.006, 1.983, 3.525], [-0.0, 1.983, 4.945], [-0.008, -0.012, 6.29], [1.959, -0.006, 7.651], [1.974, 2.008, 9.035], [-0.0, 1.987, 10.468], [-0.008, 3.963, 0.706], [1.984, 3.962, 2.094], [1.974, 5.932, 3.51], [-0.024, 5.93, 4.917], [0.017, 3.968, 6.311], [1.984, 3.962, 7.631], [2.005, 5.904, 9.051], [-0.023, 5.928, 10.438], [3.963, -0.035, 0.668], [5.927, -0.027, 2.13], [5.909, 1.987, 3.533], [3.957, 2.009, 4.921], [3.965, 0.02, 6.262], [5.955, -0.028, 7.68], [5.94, 1.983, 9.057], [3.958, 1.982, 10.46], [3.967, 3.992, 0.674], [5.931, 3.985, 2.125], [5.938, 5.928, 3.517], [3.979, 5.905, 4.894], [3.938, 3.94, 6.284], [5.928, 3.983, 7.657], [5.91, 5.93, 9.072], [3.979, 5.932, 10.431]]}}, "second_layer": {"material": "Si0.5Ge0.5", "cell": "one special quasirandom structure of 32 atoms", "unstrained_a_by_Vegards_law_A": 5.541, "mean_strain_in_plane_percent": 0.99, "strain_along_growth_axis_percent": -0.98, "mean_tensile_stress_in_plane_GPa": 1.8, "mean_bond_lengths_A": {"Ge–Ge": 2.449, "Si–Ge": 2.407, "Si–Si": 2.369}, "band_gap_eV": {"HSE06": 0.855, "HSE06 with spin–orbit coupling": 0.826}, "HSE06_valleys_above_conduction_edge_eV": {"Δ": [0.21, 0.21, 0.0], "X": [0.35, 0.35, 0.14], "L": [0.48, 0.48, 0.48, 0.48], "Γ": [1.44]}, "splitting_of_top_two_valence_bands_from_its_parents_under_this_strain_eV": 0.101, "small_cells_own_highest_level_above_the_valence_edge_eV": -0.004, "structure_before_relaxing": {"cell_A": [[7.914, 0.0, 0.0], [0.0, 7.914, 0.0], [0.0, 0.0, 10.98]], "symbols": ["Ge", "Si", "Ge", "Ge", "Ge", "Ge", "Si", "Ge", "Si", "Si", "Si", "Ge", "Si", "Ge", "Ge", "Ge", "Ge", "Si", "Si", "Si", "Ge", "Ge", "Ge", "Si", "Si", "Si", "Ge", "Si", "Si", "Ge", "Si", "Si"], "positions_A": [[0.0, 0.0, 0.686], [1.978, 0.0, 2.059], [1.978, 1.978, 3.431], [0.0, 1.978, 4.804], [0.0, 0.0, 6.176], [1.978, 0.0, 7.548], [1.978, 1.978, 8.921], [0.0, 1.978, 10.293], [0.0, 3.957, 0.686], [1.978, 3.957, 2.059], [1.978, 5.935, 3.431], [0.0, 5.935, 4.804], [0.0, 3.957, 6.176], [1.978, 3.957, 7.548], [1.978, 5.935, 8.921], [0.0, 5.935, 10.293], [3.957, 0.0, 0.686], [5.935, 0.0, 2.059], [5.935, 1.978, 3.431], [3.957, 1.978, 4.804], [3.957, 0.0, 6.176], [5.935, 0.0, 7.548], [5.935, 1.978, 8.921], [3.957, 1.978, 10.293], [3.957, 3.957, 0.686], [5.935, 3.957, 2.059], [5.935, 5.935, 3.431], [3.957, 5.935, 4.804], [3.957, 3.957, 6.176], [5.935, 3.957, 7.548], [5.935, 5.935, 8.921], [3.957, 5.935, 10.293]]}, "structure_after_relaxing": {"cell_A": [[7.914, 0.0, 0.0], [0.0, 7.914, 0.0], [0.0, 0.0, 10.974]], "symbols": ["Ge", "Si", "Ge", "Ge", "Ge", "Ge", "Si", "Ge", "Si", "Si", "Si", "Ge", "Si", "Ge", "Ge", "Ge", "Ge", "Si", "Si", "Si", "Ge", "Ge", "Ge", "Si", "Si", "Si", "Ge", "Si", "Si", "Ge", "Si", "Si"], "positions_A": [[0.0, 0.0, 0.743], [1.995, -0.028, 2.084], [2.008, 1.993, 3.402], [-0.031, 2.008, 4.78], [0.0, -0.0, 6.177], [1.996, 0.03, 7.574], [2.009, 1.996, 8.943], [0.031, 2.009, 10.312], [0.0, 3.957, 0.738], [1.992, 3.985, 2.031], [2.009, 5.921, 3.402], [0.031, 5.905, 4.78], [0.0, 3.957, 6.172], [1.993, 3.926, 7.515], [2.008, 5.919, 8.943], [-0.031, 5.905, 10.312], [3.957, 0.0, 0.685], [5.919, 0.028, 2.084], [5.905, 1.993, 3.402], [3.985, 2.008, 4.777], [3.957, 0.0, 6.118], [5.918, -0.03, 7.574], [5.906, 1.995, 8.943], [3.929, 2.009, 10.31], [3.957, 3.957, 0.685], [5.922, 3.929, 2.031], [5.906, 5.921, 3.402], [3.929, 5.906, 4.777], [3.957, 3.957, 6.118], [5.921, 3.988, 7.515], [5.905, 5.918, 8.943], [3.985, 5.905, 10.31]]}}, "superlattice_before_relaxing": {"cell_A": [[7.914, 0.0, 0.0], [0.0, 7.914, 0.0], [0.0, 0.0, 33.218]], "symbols": ["Ge", "Ge", "Ge", "Ge", "Si", "Ge", "Ge", "Ge", "Ge", "Ge", "Ge", "Ge", "Si", "Si", "Ge", "Ge", "Ge", "Ge", "Ge", "Si", "Ge", "Ge", "Ge", "Ge", "Ge", "Ge", "Si", "Ge", "Si", "Ge", "Si", "Si", "Ge", "Ge", "Ge", "Ge", "Ge", "Ge", "Ge", "Ge", "Ge", "Ge", "Ge", "Si", "Ge", "Ge", "Si", "Ge", "Ge", "Si", "Ge", "Ge", "Ge", "Ge", "Si", "Ge", "Si", "Si", "Si", "Ge", "Si", "Ge", "Ge", "Ge", "Ge", "Si", "Si", "Si", "Ge", "Ge", "Ge", "Si", "Si", "Si", "Ge", "Si", "Si", "Ge", "Si", "Si", "Ge", "Si", "Ge", "Ge", "Si", "Si", "Si", "Ge", "Ge", "Si", "Si", "Si", "Si", "Si", "Ge", "Si"], "positions_A": [[7.91, 7.909, 0.7], [1.989, 7.91, 2.1], [2.006, 1.983, 3.525], [7.913, 1.983, 4.945], [7.906, 7.902, 6.29], [1.959, 7.908, 7.651], [1.974, 2.008, 9.035], [7.914, 1.987, 10.468], [7.906, 3.963, 0.706], [1.984, 3.962, 2.094], [1.974, 5.932, 3.51], [7.89, 5.93, 4.917], [0.017, 3.968, 6.311], [1.984, 3.962, 7.631], [2.005, 5.904, 9.051], [7.891, 5.928, 10.438], [3.963, 7.879, 0.668], [5.927, 7.887, 2.13], [5.909, 1.987, 3.533], [3.957, 2.009, 4.921], [3.965, 0.02, 6.262], [5.955, 7.886, 7.68], [5.94, 1.983, 9.057], [3.958, 1.982, 10.46], [3.967, 3.992, 0.674], [5.931, 3.985, 2.125], [5.938, 5.928, 3.517], [3.979, 5.905, 4.894], [3.938, 3.94, 6.284], [5.928, 3.983, 7.657], [5.91, 5.93, 9.072], [3.979, 5.932, 10.431], [7.91, 7.909, 11.871], [1.989, 7.91, 13.271], [2.006, 1.983, 14.697], [7.913, 1.983, 16.116], [7.906, 3.963, 11.877], [1.984, 3.962, 13.265], [1.974, 5.932, 14.682], [7.89, 5.93, 16.088], [3.963, 7.879, 11.839], [5.927, 7.887, 13.302], [5.909, 1.987, 14.704], [3.957, 2.009, 16.092], [3.967, 3.992, 11.845], [5.931, 3.985, 13.297], [5.938, 5.928, 14.688], [3.979, 5.905, 16.066], [0.0, 0.0, 17.5], [1.995, 7.886, 18.84], [2.008, 1.993, 20.159], [7.883, 2.008, 21.536], [0.0, 0.0, 22.934], [1.996, 0.03, 24.331], [2.009, 1.996, 25.7], [0.031, 2.009, 27.069], [0.0, 3.957, 17.495], [1.992, 3.985, 18.788], [2.009, 5.921, 20.159], [0.031, 5.905, 21.536], [0.0, 3.957, 22.928], [1.993, 3.926, 24.272], [2.008, 5.919, 25.7], [7.883, 5.905, 27.069], [3.957, 0.0, 17.442], [5.919, 0.028, 18.84], [5.905, 1.993, 20.159], [3.985, 2.008, 21.533], [3.957, 0.0, 22.874], [5.918, 7.884, 24.331], [5.906, 1.995, 25.7], [3.929, 2.009, 27.067], [3.957, 3.957, 17.442], [5.922, 3.929, 18.788], [5.906, 5.921, 20.159], [3.929, 5.906, 21.533], [3.957, 3.957, 22.875], [5.921, 3.988, 24.272], [5.905, 5.918, 25.7], [3.985, 5.905, 27.067], [0.0, 0.0, 28.474], [1.995, 7.886, 29.814], [2.008, 1.993, 31.133], [7.883, 2.008, 32.51], [0.0, 3.957, 28.468], [1.992, 3.985, 29.762], [2.009, 5.921, 31.133], [0.031, 5.905, 32.51], [3.957, 0.0, 28.416], [5.919, 0.028, 29.814], [5.905, 1.993, 31.133], [3.985, 2.008, 32.507], [3.957, 3.957, 28.416], [5.922, 3.929, 29.762], [5.906, 5.921, 31.133], [3.929, 5.906, 32.507]]}, "superlattice_after_relaxing": {"cell_A": [[7.914, 0.0, 0.0], [0.0, 7.914, 0.0], [0.0, 0.0, 33.218]], "symbols": ["Ge", "Ge", "Ge", "Ge", "Si", "Ge", "Ge", "Ge", "Ge", "Ge", "Ge", "Ge", "Si", "Si", "Ge", "Ge", "Ge", "Ge", "Ge", "Si", "Ge", "Ge", "Ge", "Ge", "Ge", "Ge", "Si", "Ge", "Si", "Ge", "Si", "Si", "Ge", "Ge", "Ge", "Ge", "Ge", "Ge", "Ge", "Ge", "Ge", "Ge", "Ge", "Si", "Ge", "Ge", "Si", "Ge", "Ge", "Si", "Ge", "Ge", "Ge", "Ge", "Si", "Ge", "Si", "Si", "Si", "Ge", "Si", "Ge", "Ge", "Ge", "Ge", "Si", "Si", "Si", "Ge", "Ge", "Ge", "Si", "Si", "Si", "Ge", "Si", "Si", "Ge", "Si", "Si", "Ge", "Si", "Ge", "Ge", "Si", "Si", "Si", "Ge", "Ge", "Si", "Si", "Si", "Si", "Si", "Ge", "Si"], "positions_A": [[7.906, 7.919, 0.708], [1.992, 7.931, 2.097], [2.005, 1.983, 3.543], [7.909, 1.984, 4.95], [7.905, 7.899, 6.285], [1.957, 7.908, 7.648], [1.973, 2.01, 9.031], [7.916, 1.989, 10.47], [7.909, 3.953, 0.699], [1.985, 3.942, 2.092], [1.978, 5.933, 3.487], [7.892, 5.931, 4.903], [0.016, 3.973, 6.308], [1.983, 3.964, 7.628], [2.005, 5.904, 9.05], [7.891, 5.926, 10.439], [3.966, 7.912, 0.657], [5.921, 7.888, 2.132], [5.909, 1.991, 3.53], [3.962, 2.011, 4.925], [3.966, 0.018, 6.26], [5.956, 7.884, 7.679], [5.941, 1.983, 9.057], [3.956, 1.982, 10.458], [3.963, 3.96, 0.661], [5.929, 3.986, 2.114], [5.933, 5.926, 3.511], [3.975, 5.904, 4.888], [3.938, 3.943, 6.284], [5.928, 3.987, 7.656], [5.911, 5.931, 9.073], [3.98, 5.933, 10.428], [7.913, 7.908, 11.871], [1.989, 7.903, 13.277], [2.013, 1.985, 14.687], [7.923, 2.002, 16.095], [7.905, 3.964, 11.883], [1.991, 3.969, 13.266], [1.978, 5.93, 14.7], [7.879, 5.911, 16.09], [3.961, 7.877, 11.84], [5.928, 7.888, 13.298], [5.904, 1.983, 14.707], [3.952, 2.0, 16.096], [3.968, 3.995, 11.841], [5.926, 3.984, 13.3], [5.936, 5.933, 14.686], [3.992, 5.912, 16.08], [-0.004, -0.001, 17.505], [1.991, 7.89, 18.846], [2.003, 1.995, 20.165], [7.883, 2.01, 21.547], [0.001, -0.003, 22.937], [1.997, 0.03, 24.335], [2.009, 1.998, 25.701], [0.032, 2.012, 27.07], [-0.004, 3.956, 17.485], [1.989, 3.979, 18.782], [2.009, 5.917, 20.154], [0.034, 5.902, 21.537], [0.001, 3.958, 22.933], [1.994, 3.926, 24.272], [2.009, 5.916, 25.702], [7.883, 5.901, 27.072], [3.961, 0.024, 17.469], [5.924, 0.029, 18.856], [5.91, 1.994, 20.168], [3.984, 2.009, 21.534], [3.956, -0.001, 22.874], [5.917, 7.881, 24.334], [5.905, 1.997, 25.701], [3.928, 2.012, 27.067], [3.962, 3.933, 17.452], [5.925, 3.926, 18.792], [5.905, 5.918, 20.164], [3.926, 5.903, 21.533], [3.956, 3.957, 22.875], [5.919, 3.989, 24.271], [5.904, 5.915, 25.703], [3.984, 5.901, 27.068], [0.001, 0.001, 28.469], [1.998, 7.885, 29.806], [2.013, 1.983, 31.134], [7.88, 1.979, 32.495], [0.001, 3.956, 28.478], [1.994, 3.986, 29.774], [2.011, 5.931, 31.137], [0.025, 5.936, 32.502], [3.956, -0.0, 28.406], [5.916, 0.029, 29.8], [5.9, 1.984, 31.129], [3.987, 1.982, 32.511], [3.956, 3.957, 28.421], [5.919, 3.927, 29.768], [5.904, 5.93, 31.125], [3.936, 5.932, 32.505]]}, "run_times": ["r²SCAN+rVV10 relaxation of a strained layer in VASP, 2 runs (32 atoms): 1,491 to 1,586 s each on 16 vCPUs (AMD EPYC).", "r²SCAN and HSE06 levels of a strained layer in VASP, 2 runs (32 atoms): 1,222 to 3,359 s each on 16 vCPUs (AMD EPYC, Intel Xeon).", "r²SCAN levels of a strained layer, without and with spin–orbit coupling, in VASP, 2 runs (32 atoms): 539 to 682 s each on 16 vCPUs (AMD EPYC, Intel Xeon).", "r²SCAN relaxation of the superlattice in VASP (96 atoms): 1,269 s on 60 vCPUs (AMD EPYC)."]}